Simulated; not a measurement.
{"formula": "Fr2RbEuCl6", "space_group": "R-3m", "property": "electric field gradients and quadrupole couplings", "method": {"name": "r²SCAN+rVV10", "program": "dft", "known_error": "In our tests on 74 crystals, none a known magnet or with a U, 83 quadrupole couplings lay typically 10% from the measured ones, but small ones can be far off, and in four salts with nearly degenerate d orbitals Fe's Mössbauer splittings were mostly 1.6 to 3 times too large."}, "notes": ["The gradients are for atoms at rest. Vzz is the tensor's principal value of largest size. A coupling is the size of eQVzz/h, for the isotope's tabulated quadrupole moment Q (Stone, IAEA, INDC(NDS)-0833, 2021).", "Spin–orbit coupling is left out, which can move the gradients at and beside Eu. In our tests it moved some heavy elements' by next to nothing, and Bi's in Bi₂Se₃ by over half.", "We haven't compared a gradient at Fr with measurement, so the known error doesn't cover it.", "The gradients are those of the magnetic state, whose order, uneven filling of the orbitals or slight distortion can give a site a gradient or an asymmetry that the structure's symmetry forbids. Where it makes a site's atoms differ, the largest is given. An NQR line leaves out the hyperfine field of that order, which would split it.", "The remaining notes are on the crystal's structure and ground state.", "Nearly all the compounds of Fr from which the hull is built are copies of like elements' compounds, so a missing competing phase is likelier than usual.", "r²SCAN puts Eu's filled 4f levels too high, which narrows the gap of a compound of divalent Eu or closes it, and its volume can be 5% too small. It also binds trivalent Eu too weakly, by about 0.6 eV for each Eu atom beyond its usual error, in our test against measurement.", "Beside the open 4f shell of trivalent Ce, Eu or Yb, the gap in r²SCAN+rVV10 usually opens at the 4f levels, and was 4 to 8 times too narrow in our tests on five oxides.", "r²SCAN+rVV10 can choose the wrong magnetic order, or give one to a crystal that really has none."], "caution": "The crystal's structure or ground state is in some doubt; see the notes after the results.", "structure": {"cell": {"a": 7.855, "c": 21.298}, "sites": [["Fr", "6c", 0, 0, 0.2326], ["Rb", "3a", 0, 0, 0], ["Eu", "3b", 0, 0, 0.5], ["Cl", "18h", 0.1632, 0.8368, 0.5698]], "relaxed_in": "r²SCAN+rVV10", "starting_structure": "a guess, made by putting other elements into another crystal's structure, with its cell estimated from like compounds, by learned potentials and a fit to DFT's volumes"}, "values": {"sites": {"Fr": {"Vzz_1e21_V_per_m2": 3.62, "asymmetry": 0.0}, "Rb": {"Vzz_1e21_V_per_m2": -3.55, "asymmetry": 0.0, "isotope": "87Rb", "quadrupole_coupling_size_MHz": 11.5, "highest_NQR_line_MHz": 5.73}, "Eu": {"Vzz_1e21_V_per_m2": null}, "Cl": {"Vzz_1e21_V_per_m2": 2.78, "asymmetry": 0.07, "Vzz_axis": "at 20° to its shortest bond (to Eu)", "isotope": "35Cl", "quadrupole_coupling_size_MHz": 5.49, "highest_NQR_line_MHz": 2.75}}}, "ground_state": {"method": "r²SCAN+rVV10", "program": "dft", "energy_above_hull_meV_per_atom": 32, "magnetic_order": "ferromagnetic", "kind_of_order_is_decided_in_this_method": false}, "notes_on_the_results": {"notes": ["In 10²¹ V/m², Vzz comes out as +2.0 (asymmetry 0.00) at Eu. That isn't given as a value, since the f shell isn't half full, and this calculation can't be relied on for which of its orbitals are filled.", "Among the atoms of Cl, Vzz lies along 3 different directions.", "By Löwdin's projections, Cl's p orbital along the axis of Vzz holds 1.82 electrons, and the two across it 1.89 each on average. These counts move charge from anions to cations, so they compare only between sites with like neighbours, and to about 0.03 electron. In our tests an imbalance of under 0.2 electron followed the gradient poorly.", "The remaining notes are on the crystal's structure and ground state.", "The crystal's relaxation began in space group Fm-3m with 10 atoms in the primitive cell, and didn't keep that symmetry.", "Its Eu has a moment of about 6 μB, which marks it as trivalent, or nearly so. The real trivalent ion has no moment in its ground state, since its orbital moment, which is left out here, cancels its spin. r²SCAN+rVV10 also puts its one empty majority-spin 4f level at or just above the Fermi level, which closes any real gap or makes it far too narrow.", "The magnetic order is undecided, since the lowest states are too close to rank with confidence. The spins lie 7.9 Å or more apart and hardly couple, so they would be paramagnetic at all but the lowest temperatures.", "The gap depends on the order: in r²SCAN+rVV10 and on the same k-points, another state, with opposed spins and no net moment, has a gap that is 0.08 eV wider."]}, "run_times": {"this_property": ["r²SCAN+rVV10 single point with electric field gradients (10 atoms, 100 k-points, spin-polarised): 1.8 min on 4 vCPUs (Intel Xeon).", "r²SCAN+rVV10 single point (10 atoms, 100 k-points, spin-polarised): 2.0 min on 4 vCPUs (Intel Xeon).", "Together these used 15 vCPU-minutes."]}}